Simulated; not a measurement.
{"formula": "VMoO5", "space_group": "P4/n", "property": "Raman spectrum", "method": {"name": "harmonic modes at Γ, from force constants by displacements in r²SCAN+U+rVV10, and Raman tensors by perturbation theory in PBEsol, with Placzek's formula for a powder's areas at 532 nm and 300 K, off resonance", "program": "The DFT code, with our own scripts for the modes, their symmetries and their areas", "known_error": "In our tests on 11 magnets with a gap, ten of them with a U, half of 62 measured Raman lines were met within 1.2%, and nine in ten within 3.8%."}, "notes": ["Those differ slightly, which adds to the error of any difference between the runs, and can by itself fail a check.", "Strongest means of largest area. Widths aren't calculated, and a narrow line may stand taller.", "At third order the DFT code takes a magnet only in a GGA without a U, whose gap is usually far too narrow, and the response may then be several times too large. So the lines' areas, the permittivity and any longitudinal frequency are unsettled, and nothing that rests on them counts as a value.", "Scattering by magnons is left out.", "The remaining notes are on the crystal's structure and ground state.", "A real form can lie above another if it is made at high pressure or temperature. DFT can also misrank two forms, as r²SCAN puts rutile above anatase, and hcp Co above bcc.", "r²SCAN+U+rVV10 can choose the wrong magnetic order, or give one to a crystal that really has none.", "A U can give moments to a compound with one d electron that really has none, as it does the metal SrVO₃, and VO₂, whose ions really pair."], "caution": "Some of these results are doubtful; see the notes after them.", "structure": {"origin_choice": 2, "cell": {"a": 6.552, "c": 4.127}, "sites": [["V", "2c", 0.25, 0.25, 0.3434], ["Mo", "2a", 0.25, 0.75, 0], ["O", "2c", 0.25, 0.25, 0.7325], ["O", "8g", 0.0367, 0.6911, 0.7563]], "relaxed_in": "r²SCAN+U+rVV10 (U = 1 eV on V and 2.7 eV on Mo)", "starting_structure": "a measured one from the Crystallography Open Database"}, "values": {"lines_allowed_by_symmetry": 15, "strongest_line_cm-1": null, "strongest_line_percent_of_area": null, "strongest_line_efficiency_1e-9_per_cm_per_sr": null, "total_efficiency_1e-9_per_cm_per_sr": null, "lines": [{"frequency_cm-1": 118, "symmetry": "Eg", "area_percent_of_strongest": null, "kinetic_energy_and_motion": "Mo 40%, O 33%, V 27%"}, {"frequency_cm-1": 126, "symmetry": "Bg", "area_percent_of_strongest": null, "kinetic_energy_and_motion": "Mo 60%, O 40%"}, {"frequency_cm-1": 150, "symmetry": "Ag", "area_percent_of_strongest": null, "kinetic_energy_and_motion": "O 74%, V 26%"}, {"frequency_cm-1": 185, "symmetry": "Eg", "area_percent_of_strongest": null, "kinetic_energy_and_motion": "O 71%, Mo 20%"}, {"frequency_cm-1": 230, "symmetry": "Ag", "area_percent_of_strongest": null, "kinetic_energy_and_motion": "O 50%, V 50%"}, {"frequency_cm-1": 246, "symmetry": "Eg", "area_percent_of_strongest": null, "kinetic_energy_and_motion": "O 87%"}, {"frequency_cm-1": 313, "symmetry": "Eg", "area_percent_of_strongest": null, "kinetic_energy_and_motion": "O 86%"}, {"frequency_cm-1": 315, "symmetry": "Bg", "area_percent_of_strongest": null, "kinetic_energy_and_motion": "O 78%, Mo 22%"}, {"frequency_cm-1": 394, "symmetry": "Ag", "area_percent_of_strongest": null, "kinetic_energy_and_motion": "O 99%"}, {"frequency_cm-1": 404, "symmetry": "Bg", "area_percent_of_strongest": null, "kinetic_energy_and_motion": "O 98%"}, {"frequency_cm-1": 421, "symmetry": "Eg", "area_percent_of_strongest": null, "kinetic_energy_and_motion": "V 50%, O 44%"}, {"frequency_cm-1": 826, "symmetry": "Bg", "area_percent_of_strongest": null, "kinetic_energy_and_motion": "O 84%, Mo 16%"}, {"frequency_cm-1": 835, "symmetry": "Eg", "area_percent_of_strongest": null, "kinetic_energy_and_motion": "O 79%, Mo 20%"}, {"frequency_cm-1": 927, "symmetry": "Ag", "area_percent_of_strongest": null, "kinetic_energy_and_motion": "O 79%, V 21%; stretches V–O"}, {"frequency_cm-1": 962, "symmetry": "Ag", "area_percent_of_strongest": null, "kinetic_energy_and_motion": "O 99%"}], "optical_modes_by_where_symmetry_allows_them": {"Raman": "5Ag + 4Bg + 6Eg", "infrared": "5Au + 5Eu", "neither Raman nor infrared": "3Bu"}, "mean_electronic_permittivity_in_PBEsol": null}, "ground_state": {"method": "r²SCAN+U+rVV10", "program": "dft", "energy_above_hull_meV_per_atom": 21, "magnetic_order": "antiferromagnetic"}, "notes_on_the_results": {"notes": ["By the unsettled areas, the line of largest area, at 962 cm⁻¹ and of symmetry Ag, has an efficiency of 91345 × 10⁻⁹ per cm and steradian, and 55% of the area of all the lines. Together, they have 166326 in the same unit.", "With a least direct gap of only 0.59 eV in PBEsol, the Raman strengths are rough, and in our test a gap of 1.2 eV gave ZnO the wrong strongest line. They grow fast as a gap narrows, so any error in the gap shows in them, and a laser of 2.33 eV that is near the real gap, or above it, gives other strengths, by resonance.", "A separate calculation of its harmonic spectrum, by frozen waves, found no imaginary mode at its own wavevectors.", "The remaining notes are on the crystal's structure and ground state.", "The crystal lies 21 meV per atom above another structure of this formula, one from our own calculations in space group P4/n too but with its atoms arranged differently."]}, "run_times": {"this_property": ["r²SCAN+U+rVV10 finite-difference Γ-point phonons with their ground state (14 atoms, 80 k-points, spin-polarised): 15 min on 16 vCPUs (AMD EPYC).", "PBEsol single point (14 atoms, 48 k-points, spin-polarised): 10 s on 4 vCPUs (AMD EPYC).", "PBEsol DFPT Raman tensors and χ⁽²⁾ with their ground state (14 atoms, 96 k-points, 288-point k-mesh for the field's response in a reduced basis, spin-polarised): 11 min on 16 vCPUs (AMD EPYC).", "PBEsol single point, 2 runs (14 atoms, spin-polarised): 12 s (48 k-points) and 24 s (192 k-points) on 4 vCPUs (AMD EPYC).", "PBEsol single point with band energies (14 atoms, 192 k-points, bands at 104 k-points, spin-polarised): 23 s on 16 vCPUs (AMD EPYC).", "PBEsol single point with band energies (14 atoms, 192 k-points, bands at 9 k-points, spin-polarised): 28 s on 4 vCPUs (AMD EPYC).", "Together these used 6.9 vCPU-hours."]}}